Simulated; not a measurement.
{"formula": "Cs2NdGdS4", "space_group": "P-3m1", "property": "band gap", "method": {"name": "HSE06, without phonons or spin–orbit coupling", "program": "our DFT code", "known_error": "In our tests on six semiconductors with 4f electrons in the core, HSE06's gap was narrower than the measured one, mostly an edge of absorption, by 0.35 eV on average and by up to 0.6."}, "notes": ["Whether the gap is direct is judged in the zone of the magnetic cell, which is twice as large as the crystal's primitive cell and folds its bands.", "Real 4f levels can lie within the gap, and absorb light below it.", "HSE06 with spin–orbit coupling isn't set up here for magnets.", "The remaining notes are on the crystal's structure and ground state.", "Nd is calculated as trivalent, with its 4f electrons held in the core, so their moment and levels are left out. Its PAW file is pslibrary's, regenerated with an added f projector that was set by agreement with VASP.", "r²SCAN+rVV10 can choose the wrong magnetic order, or give one to a crystal that really has none."], "values": {"band_gap_eV": 3.06, "gap_type": "direct", "least_direct_gap_eV": 3.06, "band_gap_with_spin_orbit_eV": null}, "structure": {"cell": {"a": 4.154, "c": 16.059}, "sites": [["Cs", "2d", "1/3", "2/3", 0.2523], ["Nd", "1a", 0, 0, 0], ["Gd", "1b", 0, 0, 0.5], ["S", "2d", "1/3", "2/3", 0.5909], ["S", "2d", "1/3", "2/3", 0.9039]], "relaxed_in": "r²SCAN+rVV10", "starting_structure": "a calculated one from the Open Quantum Materials Database"}, "ground_state": {"method": "r²SCAN+rVV10", "program": "our DFT code", "energy_above_hull_meV_per_atom": 2, "band_gap_eV": 2.48, "magnetic_order_without_the_4f_moments_of_Nd": "antiferromagnetic"}, "run_times": {"this_property": ["Our DFT code, HSE06 single point with band energies (16 atoms, 15 k-points, bands at 7 k-points, spin-polarised): 13 min on 16 vCPUs (Intel Xeon)."]}}